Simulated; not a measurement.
{"formula": "Li2C5O5·2H2O", "space_group": "C2/c", "property": "large polarons", "method": {"name": "r²SCAN+rVV10, by Fröhlich's model and Feynman's solution of it, from the band masses, the Born charges and the vibrations at Γ, with the response to a field in r²SCAN", "program": "dft", "known_error": "In our tests on six simple semiconductors and halides, the electrons' coupling lay within 20% of the value that follows from measurements in five (listed by Devreese, arXiv:cond-mat/0004497) and was half of it in CuCl (whose measured phonon we took from memory), and holes, edges of d or f bands and compounds of Pb, Bi or Po weren't tested."}, "notes": ["Masses are in electron masses, at the polar phonons' energy from each band edge, and α is the Fröhlich coupling. The model leaves out short-range forces, which can trap a carrier whatever its α.", "Here k is in the reciprocal vectors of the cell that is given.", "The remaining notes are on the crystal's structure and ground state.", "The gap in r²SCAN+rVV10 is typically 20 to 30% too narrow, by our tests."], "values": {"electron_frohlich_coupling": 7.74, "electron_polaron_binding_meV": null, "electron_polaron_mass_m_e": null, "hole_frohlich_coupling": 5.45, "hole_polaron_binding_meV": 388, "hole_polaron_mass_m_e": null, "mean_longitudinal_polar_phonon_meV": 65}, "structure": {"cell": {"a": 14.863, "b": 7.564, "c": 6.38, "beta": 105.79}, "sites": [["Li", "8f", 0.112, 0.0584, 0.3128], ["H", "8f", 0.1983, 0.1389, 0.6865], ["H", "8f", 0.2435, 0.0388, 0.1328], ["C", "4e", 0, 0.7395, 0.25], ["C", "8f", 0.0513, 0.441, 0.275], ["C", "8f", 0.0827, 0.374, 0.791], ["O", "4e", 0, 0.9056, 0.25], ["O", "8f", 0.1024, 0.3091, 0.2988], ["O", "8f", 0.1654, 0.3239, 0.8317], ["O", "8f", 0.1835, 0.0242, 0.6151]], "relaxed_in": "r²SCAN+rVV10", "starting_structure": "a measured one from the Crystallography Open Database"}, "ground_state": {"method": "r²SCAN+rVV10", "program": "dft", "energy_above_hull_meV_per_atom": 177, "magnetic_order": "none"}, "notes_on_the_results": {"notes": ["ε∞ is 2.94 and ε₀ is 6.23, and 1/ε∞ − 1/ε₀, as a mean over directions, is 0.178. The longitudinal polar modes that screen most lie between 15 and 202 meV. One mean stands for them only roughly.", "Electrons, at the zone-boundary point k = (1, 0, 0): the conductivity mass is 9.0, and α uses ⟨√m⟩² = 7.3. Summed over the polar modes, α is 7.74, and with a mean phonon of 65 meV the length √(ħ/2mω) is 2.8 Å. The polaron is bound by 604 meV, and its mass is 300. With the band's anisotropy, the coupling adds to the polaron's mass, to first order, as α = 9.16 would in a round band. By direction and band, the masses run from about 3.7 to 25 or more, so one mass stands for them only roughly. The polaron's binding and mass count as no value, since so strongly coupled a carrier may well trap itself and hop, which a large polaron's model doesn't describe. Many carriers would lie further from the edge than the band was followed, so the conductivity mass and the polaron's mass are rough. At Γ the conduction bands are within 0.03 eV of this edge, which a parabola with that conductivity mass wouldn't be, so the electrons' values are rough.", "Holes, at Γ: the conductivity mass is 3.5, and α uses ⟨√m⟩² = 3.7. Summed over the polar modes, α is 5.45, and with a mean phonon of 66 meV the length √(ħ/2mω) is 4.0 Å. The polaron is bound by 388 meV, and its mass is 26. With the band's anisotropy, the coupling adds to the polaron's mass, to first order, as α = 7.14 would in a round band. By direction and band, the masses run from about 1.4 to 15 or more, so one mass stands for them only roughly. The polaron's mass counts as no value, since at so strong a coupling it rises steeply with any error in α, and the carrier may trap itself. Many carriers would lie further from the edge than the band was followed, so the conductivity mass and the polaron's mass are rough.", "Each band within 0.12 eV of an edge is calculated out to 0.4 Å⁻¹ from it, and interpolated smoothly between the calculated directions. The conductivity mass is from the carriers' mean squared speed in those bands, by Boltzmann's weights. Their kT is set to two fifths of the phonons' energy, so that a parabolic band's current would be carried at that energy.", "For the coupling and the range of masses, a band is taken as a parabola in each direction, which understates α and the polaron's mass where it flattens further out. Where it doesn't reach the phonons' energy, the parabola is fitted where it comes nearest to that, and is rough. In the coupling, a split-off band counts by its Boltzmann factor at 300 K, or is left out if it's over 0.04 eV away and flat in some direction. A polaron's mass is the conductivity mass times the factor that Feynman's whole solution gives for the ellipsoid that best fits its band."]}, "run_times": {"this_property": ["r²SCAN+rVV10 finite-difference Γ-point phonons with their ground state (36 atoms, 48 k-points): 5.4 min on 16 vCPUs (AMD EPYC).", "r²SCAN DFPT permittivity and Born charges with their ground state (36 atoms, 48 k-points, further k-points of its own for the field's response): 23 s on 16 vCPUs (AMD EPYC).", "r²SCAN+rVV10 single point with band energies, 2 runs (36 atoms, 30 k-points, bands at 105 k-points): 12 to 16 s each on 16 vCPUs (AMD EPYC).", "Together these used 1.7 vCPU-hours."]}}